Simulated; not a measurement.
{"formula": "CaMnIn4Se8", "space_group": "R3m", "property": "electric field gradients and quadrupole couplings", "method": {"name": "r²SCAN+rVV10", "program": "dft", "known_error": "In our tests on 74 crystals, none a known magnet or with a U, 83 quadrupole couplings lay typically 10% from the measured ones, but small ones can be far off, and in four salts with nearly degenerate d orbitals Fe's Mössbauer splittings were mostly 1.6 to 3 times too large."}, "notes": ["The gradients are for atoms at rest. Vzz is the tensor's principal value of largest size. A coupling is the size of eQVzz/h, for the isotope's tabulated quadrupole moment Q (Stone, IAEA, INDC(NDS)-0833, 2021). A site's number counts its element's sites in the structure's order.", "Spin–orbit coupling is left out, which can move the gradients at and beside In. In our tests it moved some heavy elements' by next to nothing, and Bi's in Bi₂Se₃ by over half.", "The gradients are those of the magnetic state, whose order, uneven filling of the orbitals or slight distortion can give a site a gradient or an asymmetry that the structure's symmetry forbids. Where it makes a site's atoms differ, the largest is given. An NQR line leaves out the hyperfine field of that order, which would split it.", "The remaining notes are on the crystal's structure and ground state.", "r²SCAN+rVV10 can give a metal moments that are too large, or that the real one lacks, and can choose the wrong order."], "caution": "Some of these results are doubtful; see the notes after them.", "values": {"sites": {"Ca": {"Vzz_1e21_V_per_m2": 0.84, "asymmetry": 0.0, "isotope": "43Ca", "quadrupole_coupling_size_MHz": 0.83, "highest_NQR_line_MHz": 0.178}, "Mn": {"Vzz_1e21_V_per_m2": -0.08, "asymmetry": 0.29, "isotope": "55Mn", "quadrupole_coupling_size_MHz": 0.629, "highest_NQR_line_MHz": 0.186}, "In1": {"Vzz_1e21_V_per_m2": 2.41, "asymmetry": 0.0, "Vzz_axis": "along c (towards a neighbouring Se)", "isotope": "115In", "quadrupole_coupling_size_MHz": 44.9, "highest_NQR_line_MHz": 7.49}, "In2": {"Vzz_1e21_V_per_m2": 2.24, "asymmetry": 0.43, "Vzz_axis": "at 83° to its shortest bond (to Se)", "isotope": "115In", "quadrupole_coupling_size_MHz": 41.8, "highest_NQR_line_MHz": 6.86}, "Se1": {"Vzz_1e21_V_per_m2": -10.9, "asymmetry": 0.0}, "Se2": {"Vzz_1e21_V_per_m2": 16.3, "asymmetry": 0.0}, "Se3": {"Vzz_1e21_V_per_m2": 19.8, "asymmetry": 0.53}, "Se4": {"Vzz_1e21_V_per_m2": -13.5, "asymmetry": 0.69}}}, "structure": {"cell": {"a": 8.131, "c": 19.661}, "sites": [["Ca", "3a", 0, 0, 0], ["Mn", "3a", 0, 0, 0.3769], ["In", "3a", 0, 0, 0.7615], ["In", "9b", 0.1617, 0.8383, 0.2156], ["Se", "3a", 0, 0, 0.1396], ["Se", "3a", 0, 0, 0.6246], ["Se", "9b", 0.1521, 0.8479, 0.466], ["Se", "9b", 0.1849, 0.8151, 0.9618]], "relaxed_in": "r²SCAN+rVV10", "starting_structure": "a calculated one from the Alexandria database"}, "ground_state": {"method": "r²SCAN+rVV10", "program": "dft", "energy_above_hull_meV_per_atom": 71, "magnetic_order": "antiferromagnetic"}, "notes_on_the_results": {"notes": ["By Löwdin's projections, In1's p orbital along the axis of Vzz holds 0.49 electrons, and the two across it 0.50 each on average; In2's p orbital along the axis of Vzz holds 0.53 electrons, and the two across it 0.54 each on average. These counts move charge from anions to cations, so they compare only between sites with like neighbours, and to about 0.03 electron. In our tests an imbalance of under 0.2 electron followed the gradient poorly.", "At Ca, Mn, Se1, Se2, Se3 and Se4, a coarser mesh of k-points may change the gradient by up to a quarter, or by 0.04 × 10²¹ V/m² where it is small.", "The remaining notes are on the crystal's structure and ground state.", "The ground state's bands, in r²SCAN+rVV10, touch or overlap only slightly, and that functional can close a real gap."]}, "run_times": {"this_property": ["r²SCAN+rVV10 single point with electric field gradients, 2 runs (28 atoms, spin-polarised): 2.0 min (72 k-points) and 4.2 min (150 k-points) on 16 vCPUs (AMD EPYC).", "r²SCAN+rVV10 single point (28 atoms, 108 k-points, spin-polarised): 3.9 min on 16 vCPUs (AMD EPYC).", "Together these used 2.7 vCPU-hours."]}}